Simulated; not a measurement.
{"formula": "Fe3Rh4", "space_group": "I4/mmm", "property": "relaxed structure and formation energy", "method": {"name": "r²SCAN", "program": "dft", "known_error": "On magnetic metals in our tests, it missed measured formation enthalpies by 0.08 eV per atom and volumes by 2% on average. Its competing phases and elements may have used any of our builds. Put on one zero, their energies agreed within 0.13 meV per atom in nine of ten, but about one magnetic run in fifty ended in another state."}, "notes": ["A learned potential took the relaxation's first steps, and DFT finished it. No distortion of lower symmetry was looked for, except any that an order of spins or orbitals brings, so the crystal may be unstable against one.", "The hull is built from a list of measured and predicted phases of these elements, in the same method. Most of those were relaxed by a learned potential and then loosely by DFT, which in a few left the potential's cell as it was.", "In our tests the cohesive energies of 22 transition metals missed by 0.4 eV per atom on average, and a compound carries its elements' errors in proportion.", "The states at the Fermi level are averaged over about 0.1 eV.", "A label such as Fe1 counts that element's sites, in the structure's order.", "The formation energy is relative to ferromagnetic bcc Fe and fcc Rh.", "Our list of phases has no other structure of this formula, so none was compared.", "r²SCAN puts the magnetic metals Cr, Fe and Co too low in energy beside many of their compounds, so one that has been made can seem unstable, most of all where that element is among its competing phases. In our tests, the formation energies of CoSb, Co₂P, Zr₂Co, HfCo₂, FeGe, FeSi and Cr₃Si lay about 0.1 to 0.2 eV per atom above measured ones, but those of Pt's alloys with Cr or Fe (CrPt₃, FePt, FePt₃ and Fe₃Pt) lay about as far below.", "The calculation leaves out spin–orbit coupling, which is strong on Rh, and can change or remove the moments, and with them the order and any gap.", "r²SCAN can give a metal moments that are too large, or that the real one lacks, and can choose the wrong order."], "caution": "Some of these results are doubtful; see the notes after them.", "structure": {"cell": {"a": 2.943, "c": 21.799}, "sites": [["Fe", "2a", 0, 0, 0], ["Fe", "4e", 0, 0, 0.2837], ["Rh", "4e", 0, 0, 0.1506], ["Rh", "4e", 0, 0, 0.4327]], "relaxed_in": "r²SCAN", "before_relaxation": {"source": "a calculated one from the Alexandria database", "space_group": "I4/mmm", "cell": {"a": 2.744, "c": 24.697}, "sites": [["Fe", "2a", 0, 0, 0], ["Fe", "4e", 0, 0, 0.2817], ["Rh", "4e", 0, 0, 0.1497], ["Rh", "4e", 0, 0, 0.4294]]}}, "values": {"formation_energy_eV_per_atom": -0.101, "energy_above_hull_meV_per_atom": 101, "cohesive_energy_eV_per_atom": 5.21, "band_gap_eV": 0.0, "states_at_fermi_level_per_eV_per_atom": 0.52, "unenhanced_sommerfeld_coefficient_mJ_per_K2_per_mol_of_atoms": 1.23, "density_g_per_cm3": 10.19, "volume_Å3_per_atom": 13.49, "magnetic_order": "ferromagnetic", "kind_of_order_is_decided_in_this_method": true, "net_moment_μB_per_formula_unit": 13.72, "dimensions_of_bonding": 3, "is_polar": false, "nearest_neighbours_Å": {"Fe–Rh": 2.53}, "neighbours": {"Fe1": "8 Rh at 2.55 Å and 4 Fe at 2.94 Å", "Fe2": "5 Rh (4 at 2.53 and 1 at 2.90 Å) and 8 Fe (4 at 2.55 and 4 at 2.94 Å)", "Rh1": "5 Fe (4 at 2.53 and 1 at 2.90 Å) and 8 Rh (4 at 2.76 and 4 at 2.94 Å)", "Rh2": "4 Fe at 2.55 Å and 9 Rh (4 at 2.76 and 5 at 2.94 Å)"}, "lowest_mixture_of_other_formulas": [{"formula": "FeRh", "space_group": "Pm-3m", "share_of_atoms": 0.809, "formation_energy_eV_per_atom": -0.235, "structure_is_from": "the Materials Project"}, {"formula": "FeRh7", "space_group": "Fm-3m", "share_of_atoms": 0.191, "formation_energy_eV_per_atom": -0.065, "structure_is_from": "Alexandria"}], "energy_above_that_mixture_meV_per_atom": 101}, "notes_on_the_results": {"notes": ["The crystal's relaxation moved far from the starting structure."]}, "run_times": {"relaxation_and_ground_state": ["The learned potential PET-OMat, first guess at the structure, which DFT may not use (7 atoms): 9 s on 4 vCPUs (Intel Xeon).", "r²SCAN single point, 17 runs: from 9 s (7 atoms, 121 k-points, spin-polarised) to 39 s (14 atoms, 242 k-points, spin-polarised, light settings) on 4 vCPUs (Intel Xeon), summing to 5.1 min.", "r²SCAN single point, 7 runs (14 atoms, spin-polarised): from 8 s (324 k-points, light settings) to 20 s (576 k-points) on 16 vCPUs, summing to 1.7 min.", "r²SCAN relaxation, 5 runs (spin-polarised): from 5 s (7 atoms, 400 k-points, 2 steps) to 57 s (14 atoms, 225 k-points, 8 steps) on 16 vCPUs, summing to 2.5 min.", "r²SCAN single point with band energies (7 atoms, 1,152 k-points, bands at 198 k-points, spin-polarised): 28 s on 16 vCPUs (Intel Xeon).", "Together these used 95 vCPU-minutes."]}}